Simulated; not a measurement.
{"formula": "Cs3Rh2Br9", "space_group": "P6_3/mmc", "property": "relaxed structure and formation energy", "method": {"name": "r²SCAN+rVV10", "program": "dft"}, "notes": ["A learned potential took the relaxation's first steps, and DFT finished it. No distortion of lower symmetry was looked for, except any that an order of spins or orbitals brings, so the crystal may be unstable against one.", "The hull is built from a list of measured and predicted phases of these elements, in the same method. Most of those were relaxed by a learned potential and then loosely by DFT, which in a few left the potential's cell as it was.", "In our tests the cohesive energies of 22 transition metals missed by 0.4 eV per atom on average, and a compound carries its elements' errors in proportion.", "A label such as Cs1 counts that element's sites, in the structure's order.", "The formation energy is relative to bcc Cs, fcc Rh and solid Br₂.", "Our list of phases has no other structure of this formula, so none was compared.", "In our tests on compounds of Rh, Ir, Pd, Pt or Au with oxygen or a halogen, the gap in r²SCAN+rVV10 was typically 30 to 50% narrower than HSE06's, which may itself be too wide."], "structure": {"cell": {"a": 7.434, "c": 18.619}, "sites": [["Cs", "2b", 0, 0, 0.25], ["Cs", "4f", "1/3", "2/3", 0.0756], ["Rh", "4f", "1/3", "2/3", 0.6638], ["Br", "6h", 0.5129, 0.0258, 0.25], ["Br", "12k", 0.1755, 0.351, 0.5895]], "relaxed_in": "r²SCAN+rVV10", "before_relaxation": {"source": "a calculated one from the Alexandria database", "space_group": "P6_3/mmc", "cell": {"a": 7.699, "c": 19.639}, "sites": [["Cs", "2b", 0, 0, 0.25], ["Cs", "4f", "1/3", "2/3", 0.066], ["Rh", "4f", "1/3", "2/3", 0.6668], ["Br", "6h", 0.5189, 0.0378, 0.25], ["Br", "12k", 0.1794, 0.3588, 0.5951]]}}, "values": {"formation_energy_eV_per_atom": -1.253, "energy_above_hull_meV_per_atom": 0, "cohesive_energy_eV_per_atom": 3.2, "band_gap_eV": 1.48, "gap_is_direct": true, "least_direct_gap_eV": 1.48, "density_g_per_cm3": 4.93, "volume_Å3_per_atom": 31.83, "magnetic_order": "none", "dimensions_of_bonding": 3, "is_polar": false, "nearest_neighbours_Å": {"Rh–Br": 2.46, "Cs–Br": 3.69}, "neighbours": {"Cs1": "12 Br (6 at 3.72 and 6 at 3.75 Å) [CsBr₁₂ anticuboctahedron]", "Cs2": "12 Br (3 at 3.69, 6 at 3.73 and 3 at 3.99 Å) [CsBr₁₂ cuboctahedron]", "Rh": "6 Br (3 at 2.46 and 3 at 2.55 Å) [RhBr₆ octahedron, angles 85 to 92°]", "Br1": "2 Rh at 2.55 Å (78° apart) and 4 Cs (2 at 3.72 and 2 at 3.99 Å)", "Br2": "1 Rh at 2.46 Å and 4 Cs (1 at 3.69, 2 at 3.73 and 1 at 3.75 Å)"}, "shortest_distances_of_other_pairs_Å": {"Rh–Rh": 3.21}, "lowest_mixture_of_other_formulas": [{"formula": "RhBr3", "space_group": "C2/m", "share_of_atoms": 0.571, "formation_energy_eV_per_atom": -0.563, "structure_is_from": "the Materials Project"}, {"formula": "CsBr", "space_group": "Pm-3m", "share_of_atoms": 0.429, "formation_energy_eV_per_atom": -2.06, "structure_is_from": "the Materials Project"}], "energy_above_that_mixture_meV_per_atom": -48}, "notes_on_the_results": {"notes": ["Through its 6 Br, Rh shares a face with 1 Rh. That count leaves out Cs.", "No moments survive from a start with parallel spins.", "The band gap is direct, at M."], "on_the_method": {"known_error": "On compounds with a large volume per atom in our tests, it missed measured formation enthalpies by 0.06 eV per atom and volumes by 1.7% on average. Its competing phases and elements may have used any of our builds. Put on one zero, their energies agreed within 0.13 meV per atom in nine of ten, but about one magnetic run in fifty ended in another state."}}, "run_times": {"relaxation_and_ground_state": ["The learned potential PET-MAD, first guess at the structure, which DFT may not use (28 atoms): 17 s on 4 vCPUs (AMD EPYC).", "r²SCAN+rVV10 single point, 2 runs (28 atoms): 16 s (18 k-points, spin-polarised) and 21 s (50 k-points) on 16 vCPUs (Intel Xeon).", "r²SCAN+rVV10 relaxation (28 atoms, 18 k-points, 5 steps): 14 s on 16 vCPUs (Intel Xeon).", "r²SCAN+rVV10 single point with band energies, 2 runs (28 atoms, 18 k-points): 16 s (bands at 5 k-points) and 20 s (bands at 28 k-points) on 16 vCPUs (Intel Xeon).", "Together these used 24 vCPU-minutes."]}}